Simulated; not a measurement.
{"what": "the O 1s and Si 2p XPS lines at a defect", "defect": "interstitial O", "place": "0.6 Å into the Si from interface 1, the upper (001) face of Si under SiO₂", "stack": "HfO₂/SiO₂ on Si(001)", "series": ["XPS lines: interstitial O in a stack of HfO₂/SiO₂ on Si(001), by its depth at interface 1, the upper (001) face of Si under SiO₂"], "model": "The clean cell has 289 atoms and is 10.9 × 10.9 Å in the plane. It repeats 16 Å of Si, 6 Å of amorphous SiO₂, 10 Å of amorphous HfO₂ and 6 Å of amorphous SiO₂, with no vacuum. The cell is a periodic stack of 16 Å of Si(001), at its own r²SCAN lattice in the plane, and 10 Å of amorphous HfO₂, of about 9.5 g/cm³, with 6 Å of amorphous SiO₂ between them on each side. The channel's two faces have 24 Si–O and 4 Si–H bonds, and 2 Si–Si between their own atoms. The film has just enough oxygen to close every shell. The learned potentials NEP89 and PET-MAD melted the film and cooled it over about 160 ps, with restraints that kept the faces' chosen bonds, the layers and a small dipole, and kept it from crystallising. It was chosen from several such quenches for a clean gap and a weak field in the channel, in r²SCAN. r²SCAN made and undid 24 defects in it, to let it settle, and relaxed its atoms and its period. A real interface has many local structures, and this is only one model.", "method": "XPS binding energies by ΔSCF in VASP 6.6.1, with plane waves to 420 eV and PAW potentials, in the screened hybrid HSE06, the meta-GGA r²SCAN and the GGA PBEsol, each self-consistent. A binding energy is the total energy with one core electron taken from one atom, less the ground state's, with the atoms held. The valence electrons relax about the hole. The hole is spherical and has no spin, and the other core electrons are frozen, so there are no multiplets, spin–orbit splittings, satellites or widths. The structures were relaxed beforehand in our DFT code's HSE06. The runs have the one k-point (¼, ¼, ¼). The electron leaves the cell, and the hole's periodic images are removed by this study's own solution of Komsa and Pasquarello's model, with the layers' calculated optical permittivities. That leaves a lone hole at its nearest interface, with the thick layer on each side going on for ever, and with any layer of under 8.5 Å between them as it is. No layer has free carriers. The defect has the lowest form that a search found near its site, from starts that were built by rule or proposed by learned potentials. It's named as it was built, and its bonds show what it became. Only a few of the added and near atoms have a hole. Most near ones were picked for a bond to an added atom or for the largest change of their potential in our DFT code, so they aren't typical. Each charge has the spin that a search for lower electronic states found in our DFT code, and keeps it with the hole. Of the charges that stayed at the defect, those given are up to three that HSE06 has lowest as the Fermi level crosses the gap of Si, with the one at its top, and the neutral one of a bare O vacancy. None under −4 was tried, and those over +4 only for some impurities and added protons. The defect's own images are removed by that model too, with static permittivities, and its cell is lined up with the clean stack at the far atoms. The PAW files are H, Hf_sv_GW, O and Si_GW. VASP's warning from BRMIX comes once, as a charged cell's run starts from neutral atoms' densities, and is harmless there. Where mixing didn't settle, a run went on by direct minimisation, and any error from FEXCP is that first try's.", "known_errors": "Against measurements, this study's HSE06 values (r²SCAN's at metals) were off on average by 0.32 eV (28.4%) in 55 shifts of atoms at interfaces or defects (with the right sign in 50 of the 51 of 0.3 eV or more), 0.33 eV (12.1%) in 16 shifts between layers (with the right sign in 16 of the 16 of 0.3 eV or more) and 0.42 eV (42% of a typical shift of 1 eV) in 38 lines counted from another element's or from a metal's Fermi level. Our marks are 25% with nine right signs in ten for each of the first two groups, and 0.5 eV for the third. By those, the first misses. Without GeO₂'s values, whose miss led us to change Ge's PAW file, the first group was 0.29 eV (26.6%) off, and the first misses. 49 more measured values have no calculated one. A measured peak's assignment to a bonding is itself often inferred, and some were measured on another shell, as Ga's and Ge's 3d. Of the shifts in the first two groups, O's 12 were 0.50 eV (32.1%) off; Si's 36 were 0.20 eV (10.8%) off. As a test of the frozen core, HSE06's shifts between gas molecules were set against all-electron ΔSCF in PySCF: O 1s was, on average over 15 shifts, 0.02 eV (1%) off; Si 2p was, on average over 5 shifts, 0.26 eV (12%) too large. In r²SCAN, a cell of twice the area moved six shifts in three clean stacks by up to 0.04 eV (4% of a shift of 1 eV), and a 4 × 4 mesh of k-points by up to 0.01. A shift between two layers includes this model's interface dipole. Its error can only be judged from the band offsets, which have the functional's own error too. In our DFT code's HSE06 its barrier for holes from Si into amorphous SiO₂, as a mean over its interfaces, is 0.61 eV (14%) under the median of 4 laboratories' measurements. In our DFT code's HSE06 its barrier for holes from amorphous HfO₂ into amorphous SiO₂, as a mean over its interfaces, is 0.54 eV (53%) under the median of 2 laboratories' measurements. Over this study's defects the size checks average 0.02, 0.03 and 0.07 eV at charges 0, ±1 and ±2 (about 9, 3 and 6% of the initial-state changes), though far-reaching forms have none. At ±3 and ±4, where few have one, the correction for the defect's images averages 0.4 eV (25%). No higher charge has one, so those are the least sure. ", "notes": ["With the defect in charge 0, the added atom has displaced one of the stack's own, which leaves O107 as the interstitial, and the place and centre given are O107's; O107 lies 2.4 Å from its own site in the clean stack.", "A hole and its periodic images can pull an empty level under the filled ones, and the lowest state then has electrons in that level, which sudden photoemission need not put there. Where that happened or was likely, or the run didn't settle, the value is instead that of the state which direct minimisation reaches from the ground state's orbitals, with no empty bands, of which VASP warns. That is so in PBEsol for O212 in the clean stack and O142 in the clean stack, and in r²SCAN and PBEsol for O247 in the clean stack."], "conventions": "A shift is positive where the binding energy is higher, and counts from a layer's mean line in the clean stack: O 1s from that of the amorphous SiO₂ between interfaces 1 and 2 and Si 2p from that of the Si. A mean line is that of the layer's regular inner atoms, with their mean initial state and the mean screening of up to three of them. A shift's initial-state part is that of the core's Kohn–Sham level in the ground state, and its final-state part is the rest, which comes from how the hole is screened. Each binding energy is calculated as a difference from the same line in a gas, and put on an absolute scale by the measured O 1s at 539.9 eV in H₂O (as given in Huang, J. Chem. Theory Comput., 20, 7990, 2024) and Si 2p at 107.3 eV in SiH₄ (as given in Ozaki, arXiv:1607.05544, 2016). A shift uses no measured value. The valence edge of Si is its bulk's, at the layer's middle in the clean stack, in each functional's own bands, and a crystal's includes spin–orbit coupling. Its distance from this cell's last filled level is our DFT code's, with r²SCAN's for PBEsol. A measurement from the Fermi level is higher by that level's height over the edge. An IAO charge is an atom's charge in our DFT code's intrinsic atomic orbitals, in HSE06, without the hole. Atoms keep their numbers in the clean stack. A depth counts from the plane that divides two layers, which an interface's own atoms can lie on either side of. Interface 1 is the upper (001) face of Si under SiO₂. Interface 2 is the first interface of SiO₂ with HfO₂. Interface 3 is the second interface of SiO₂ with HfO₂. Interface 4 is the lower (001) face of Si under SiO₂. Added atoms follow the last. A change is an atom's binding energy with the defect, less its own in the clean stack. Places in Å count from the defect's centre, with z across the layers. A size check is what a cell of twice the area, relaxed again, would add to a line's initial-state part, going by the potential at that atom in our DFT code's HSE06. The values don't include it.", "mean_lines_of_the_clean_stack": [{"line": "Si 2p", "layer": "Si", "inner_atoms": 64, "of_which_a_hole_counts_in_the_mean": 1, "shift_eV": "the zero", "Si 2p binding energy from the valence edge of Si, eV": {"HSE06": 99.13, "r²SCAN": 99.28, "PBEsol": 99.59}, "standard_deviation_of_their_initial_state_shifts_in_PBEsol_eV": 0.07, "slope_of_the_layer's_initial_state_shifts_along_z_in_PBEsol_eV_per_nm": 0.03, "part of the line that is screening by the other layers, in the continuum model, eV": 0.02}, {"line": "Si 2p", "layer": "amorphous SiO₂ between interfaces 1 and 2", "inner_atoms": 9, "of_which_a_hole_counts_in_the_mean": 3, "shift_eV": {"HSE06": 3.74, "r²SCAN": 3.83, "PBEsol": 3.45}, "Si 2p binding energy from the valence edge of Si, eV": {"HSE06": 102.87, "r²SCAN": 103.11, "PBEsol": 103.04}, "standard_deviation_of_their_initial_state_shifts_in_PBEsol_eV": 0.21, "slope_of_the_layer's_initial_state_shifts_along_z_in_PBEsol_eV_per_nm": -0.34, "part of the line that is screening by the other layers, in the continuum model, eV": -0.54}, {"line": "O 1s", "layer": "amorphous SiO₂ between interfaces 1 and 2", "inner_atoms": 14, "of_which_a_hole_counts_in_the_mean": 3, "shift_eV": "the zero", "O 1s binding energy from the valence edge of Si, eV": {"HSE06": 531.96, "r²SCAN": 532.28, "PBEsol": 532.44}, "standard_deviation_of_their_initial_state_shifts_in_PBEsol_eV": 0.16, "slope_of_the_layer's_initial_state_shifts_along_z_in_PBEsol_eV_per_nm": -0.34, "part of the line that is screening by the other layers, in the continuum model, eV": -0.54}, {"line": "O 1s", "layer": "amorphous HfO₂", "inner_atoms": 27, "of_which_a_hole_counts_in_the_mean": 3, "shift_eV": {"HSE06": -1.33, "r²SCAN": -1.4, "PBEsol": -1.32}, "O 1s binding energy from the valence edge of Si, eV": {"HSE06": 530.63, "r²SCAN": 530.88, "PBEsol": 531.12}, "standard_deviation_of_their_initial_state_shifts_in_PBEsol_eV": 0.23, "slope_of_the_layer's_initial_state_shifts_along_z_in_PBEsol_eV_per_nm": 0.02, "part of the line that is screening by the other layers, in the continuum model, eV": 0.01}, {"line": "Si 2p", "layer": "amorphous SiO₂ between interfaces 3 and 4", "inner_atoms": 8, "of_which_a_hole_counts_in_the_mean": 3, "shift_eV": {"HSE06": 3.92, "r²SCAN": 4.01, "PBEsol": 3.61}, "Si 2p binding energy from the valence edge of Si, eV": {"HSE06": 103.06, "r²SCAN": 103.29, "PBEsol": 103.2}, "standard_deviation_of_their_initial_state_shifts_in_PBEsol_eV": 0.54, "slope_of_the_layer's_initial_state_shifts_along_z_in_PBEsol_eV_per_nm": -0.11, "part of the line that is screening by the other layers, in the continuum model, eV": -0.56}, {"line": "O 1s", "layer": "amorphous SiO₂ between interfaces 3 and 4", "inner_atoms": 16, "of_which_a_hole_counts_in_the_mean": 3, "shift_eV": {"HSE06": 0.06, "r²SCAN": 0.05, "PBEsol": 0.03}, "O 1s binding energy from the valence edge of Si, eV": {"HSE06": 532.02, "r²SCAN": 532.33, "PBEsol": 532.47}, "standard_deviation_of_their_initial_state_shifts_in_PBEsol_eV": 0.33, "slope_of_the_layer's_initial_state_shifts_along_z_in_PBEsol_eV_per_nm": -0.11, "part of the line that is screening by the other layers, in the continuum model, eV": -0.53}], "the_same_atoms_in_the_clean_stack": [{"atom": "Si175", "place": "2.5 Å into the amorphous SiO₂ from interface 1", "bonds_angstrom": {"O205": 1.616, "O129": 1.619, "O107": 1.631, "O242": 1.647}, "iao_charge": 1.84, "Si 2p shift, eV": {"HSE06": 4.08, "r²SCAN": 4.17, "PBEsol": 3.77}, "parts_of_PBEsol's_shift_eV": {"initial_state": 1.82, "final_state": 1.95}}, {"atom": "Si96", "place": "0.2 Å into the Si from interface 1", "bonds_angstrom": {"O99": 1.627, "O107": 1.651, "Si88": 2.373, "Si87": 2.431}, "iao_charge": 1.08, "Si 2p shift, eV": {"HSE06": 2.02, "r²SCAN": 2.05, "PBEsol": 1.82}, "parts_of_PBEsol's_shift_eV": {"initial_state": 1.19, "final_state": 0.63}}, {"atom": "O107", "place": "1.2 Å into the amorphous SiO₂ from interface 1", "bonds_angstrom": {"Si175": 1.631, "Si96": 1.651}, "bond_angles_degrees": [148], "iao_charge": -0.9, "O 1s shift, eV": {"HSE06": -0.36, "r²SCAN": -0.37, "PBEsol": -0.37}, "parts_of_PBEsol's_shift_eV": {"initial_state": 0.15, "final_state": -0.52}}], "with_the_defect": [{"charge": "0", "net_spin_moment_mu_B": 0, "Fermi levels at which our DFT code's HSE06 has it lowest of the charges that stayed at the defect, in eV over the valence edge of Si where that layer comes nearest, in a gap of 1.13 eV": [0.0, 1.13], "place": "0.6 Å into the Si from interface 1", "new_bonds_angstrom": {"Si87–O107": 1.65, "Si96–O290": 1.62, "Si175–O290": 1.61}, "broken_bonds_angstrom": {"Si87–Si96": 3.02, "O107–Si175": 4.19}, "atoms_with_a_hole": [{"atom": "O290", "which": "added, and now on one of the stack's own sites", "place": "1.4 Å into the amorphous SiO₂ from interface 1", "bonds_angstrom": {"Si175": 1.609, "Si96": 1.617}, "bond_angles_degrees": [152], "iao_charge": -0.91, "O 1s shift, eV": {"HSE06": -0.26, "r²SCAN": -0.26, "PBEsol": -0.25}, "parts_of_PBEsol's_shift_eV": {"initial_state": -0.01, "final_state": -0.24}, "size_check_eV": -0.01}, {"atom": "Si175", "which": "bonded to the added O", "place": "2.6 Å into the amorphous SiO₂ from interface 1", "bonds_angstrom": {"O129": 1.609, "O290": 1.609, "O205": 1.613, "O242": 1.639}, "iao_charge": 1.85, "Si 2p shift, eV": {"HSE06": 4.0, "r²SCAN": 4.1, "PBEsol": 3.71}, "parts_of_PBEsol's_shift_eV": {"initial_state": 1.66, "final_state": 2.05}, "change_eV": {"HSE06": -0.08, "r²SCAN": -0.08, "PBEsol": -0.06}, "parts_of_PBEsol's_change_eV": {"initial_state": -0.16, "final_state": 0.1}, "size_check_eV": 0.0}, {"atom": "Si96", "which": "bonded to the added O", "place": "0.1 Å into the Si from interface 1", "bonds_angstrom": {"O107": 1.615, "O99": 1.616, "O290": 1.617, "Si88": 2.346}, "iao_charge": 1.48, "Si 2p shift, eV": {"HSE06": 2.44, "r²SCAN": 2.52, "PBEsol": 2.23}, "parts_of_PBEsol's_shift_eV": {"initial_state": 1.09, "final_state": 1.14}, "change_eV": {"HSE06": 0.43, "r²SCAN": 0.47, "PBEsol": 0.41}, "parts_of_PBEsol's_change_eV": {"initial_state": -0.11, "final_state": 0.52}, "size_check_eV": -0.01}, {"atom": "O107", "which": "0.0 Å from the defect's centre", "place": "0.6 Å into the Si from interface 1", "bonds_angstrom": {"Si96": 1.615, "Si87": 1.65}, "bond_angles_degrees": [135], "iao_charge": -0.9, "O 1s shift, eV": {"HSE06": -1.05, "r²SCAN": -1.06, "PBEsol": -1.03}, "parts_of_PBEsol's_shift_eV": {"initial_state": -0.07, "final_state": -0.96}, "change_eV": {"HSE06": -0.69, "r²SCAN": -0.68, "PBEsol": -0.66}, "parts_of_PBEsol's_change_eV": {"initial_state": -0.23, "final_state": -0.43}, "size_check_eV": -0.03}], "near_atoms_angstrom": {"O107": [0.0, 0.0, 0.0], "Si96": [0.48, -1.46, 0.5], "Si87": [-1.05, 0.55, -1.15], "O290": [1.11, -1.27, 1.99], "O99": [-0.83, -2.39, 0.65], "Si78": [0.39, 1.8, -2.53], "Si93": [-2.91, 1.33, 0.06], "Si88": [1.83, -2.38, -1.18], "H104": [-2.52, 1.75, 1.44], "Si79": [-2.26, -0.97, -2.52], "Si86": [1.86, 3.04, -1.19], "O100": [3.32, 1.06, 1.48], "Si95": [-2.03, -3.4, 0.22], "Si89": [3.52, 1.89, 0.08], "O105": [0.3, 3.9, 1.42], "Si75": [3.16, -0.97, -2.53], "Si175": [2.03, -1.76, 3.21]}, "PBEsol's initial-state changes of the near atoms' lines, with no hole, eV": {"O107 1s": -0.23, "Si96 2p": -0.11, "Si87 2p": 0.37, "O99 1s": -0.05, "Si78 2p": -0.18, "Si93 2p": -0.2, "Si88 2p": -0.02, "Si79 2p": -0.12, "Si86 2p": 0.03, "O100 1s": 0.04, "Si95 2p": 0.05, "Si89 2p": 0.09, "O105 1s": -0.01, "Si75 2p": 0.04, "Si175 2p": -0.16}}], "agreement_of_the_functionals_on_the_changes": {"margin": 0.1, "all methods": {"on_each_atom's_sign": {"agree": 2, "disagree": 0, "too_close_to_tell": 1}, "on_each_pair's_order": {"agree": 3, "disagree": 0}}, "r²SCAN against HSE06": {"on_each_atom's_sign": {"agree": 2, "disagree": 0, "too_close_to_tell": 1}, "on_each_pair's_order": {"agree": 3, "disagree": 0}, "mean_difference": 0.0167, "mean_absolute_difference_as_percent_of_the_mean_size": 4.2, "mean_absolute_difference_in_changes_between_atoms_as_percent_of_their_mean_size": 3.6}, "PBEsol against HSE06": {"on_each_atom's_sign": {"agree": 2, "disagree": 0, "too_close_to_tell": 1}, "on_each_pair's_order": {"agree": 3, "disagree": 0}, "mean_difference": 0.01, "mean_absolute_difference_as_percent_of_the_mean_size": 5.8, "mean_absolute_difference_in_changes_between_atoms_as_percent_of_their_mean_size": 4.5}}, "median minutes for one hole on 32 CPUs, with each functional starting from the last one's orbitals": {"PBEsol": 8.9, "r²SCAN": 9.8, "HSE06": 67.1}, "run_times": ["single points of the ground state in VASP, in PBEsol, then r²SCAN, then HSE06, 2 runs (289 to 290 atoms): 4,822 to 7,454 s each on 32 vCPUs (AMD EPYC).", "single points with a core hole in VASP, in PBEsol, then r²SCAN, then HSE06, 23 runs (289 to 290 atoms): 3,918 to 15,198 s each on 32 vCPUs (AMD EPYC, Intel Xeon).", "single points with a core hole and no empty bands in VASP, from PBEsol's ground state, in PBEsol, 2 runs (289 atoms): 445 to 463 s each on 32 vCPUs (AMD EPYC).", "single points with a core hole and no empty bands in VASP, from PBEsol's ground state, in PBEsol, then r²SCAN (289 atoms): 1,082 s on 32 vCPUs (AMD EPYC)."]}